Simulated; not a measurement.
{"material": "In₀.₁₂₅Ga₀.₈₇₅As₀.₆₈₇₅P₀.₃₁₂₅/Ge on Ge(110)", "family": "junctions between semiconductors of different families", "design": {"substrate": "Ge", "face": "110", "first": "In0.125Ga0.875As0.6875P0.3125", "second": "Ge"}, "junction": "In₀.₁₂₅Ga₀.₈₇₅As₀.₆₈₇₅P₀.₃₁₂₅/Ge on Ge(110)", "substrate": "Ge", "face": "110", "method": "VASP. Each layer is strained to the substrate's lattice and relaxed in r²SCAN+rVV10. Its band edges are HSE06's, plus the shift that spin–orbit coupling gives the valence edge in r²SCAN. A superlattice of the two, relaxed in r²SCAN, lines them up. An alloy's conduction edge is the centre of its lowest unfolded valley. Its valence edge comes from the centre of its cell's three top levels, split again by the standard three-band formula, with its parents' calculated splitting under this strain and the cell's own strength of spin–orbit coupling.", "check_against_measurements": {"summary": "Against 14 measured junctions between families, the barrier for holes missed by 0.38 eV on average and by up to 0.75. Ten have germanium or its tin alloy as one side, six of them from one laboratory, and all ten steps came out too large in size. Only two join a III–V to a II–VI, and both came out about 0.2 eV too small. The other two, with silicon and copper chloride, came out 0.6 eV too small, and silicon-rich layers were left out of these rules after that was seen. Ten were measured on (001), where the offset depends on the interface's make-up, and all were calculated on (110). Barriers for electrons missed by 0.34 on average, their changes were no better than predicting none, and the gaps weren't scored.", "properties": {"barrier for holes": {"bar": "missed, with values 0.38 eV off on average against a bar of 0.34, though its error in a change is 0.17 where predicting no change has 0.49", "least_change_taken_as_resolved": "0.65 eV"}}, "failed": {"barrier for electrons": "an error in a change of 0.34 eV, against a bar of 0.17 and 0.33 for predicting no change"}}, "limits": "The atoms are at rest and the interfaces abrupt. Each layer is taken as coherent and uniform, whether or not it could be grown so. This method's gaps are mostly too small, by up to about 0.3 eV in cubic III–V compounds, 0.5 in cubic II–VI ones and 0.9 in ZnO, so it can close a narrow gap that is really open. Real interfaces between families mix and dope each other, which is left out. Against the centre of the top levels in cells of 256 atoms, in r²SCAN without spin–orbit coupling, an alloy's valence edge was mostly within 0.04 eV, but up to 0.12 too low in alloys of very unlike anions, whose highest, partly localised level lay up to 0.18 above it. The small cell also mixes the valleys, so the conduction edge can lie 0.3 eV above the cell's lowest level, and is then uncertain by about 0.1.", "definition": "A barrier is the step in energy that a carrier meets in passing from the first layer into the second, as the mean of the superlattice's two interfaces. For electrons it is the second layer's conduction edge less the first's, and for holes the first layer's valence edge less the second's.", "barriers_eV": {"HSE06": {"electrons": -0.039, "holes": -0.665}, "HSE06 with spin–orbit coupling": {"electrons": -0.039, "holes": -0.679}}, "alignment_as_calculated": "of type I, with both carriers in the second layer, though its smaller barrier is near enough to zero for the method's error to change the type", "first_layer": {"material": "In0.125Ga0.875As0.6875P0.3125", "cell": "one special quasirandom structure of 32 atoms", "unstrained_a_by_Vegards_law_A": 5.639, "mean_strain_in_plane_percent": 0.2, "strain_along_growth_axis_percent": -0.12, "mean_tensile_stress_in_plane_GPa": 0.3, "mean_bond_lengths_A": {"Ga–As": 2.448, "Ga–P": 2.386, "In–As": 2.582, "In–P": 2.514}, "band_gap_eV": {"HSE06": 1.516, "HSE06 with spin–orbit coupling": 1.434}, "HSE06_valleys_above_conduction_edge_eV": {"Γ": [0.0], "L": [0.33, 0.32, 0.35, 0.35], "Δ": [0.54, 0.53, 0.51], "X": [0.56, 0.56, 0.53]}, "splitting_of_top_two_valence_bands_from_its_parents_under_this_strain_eV": 0.014, "small_cells_own_highest_level_above_the_valence_edge_eV": 0.018, "structure_before_relaxing": {"cell_A": [[7.99, 0.0, 0.0], [0.0, 11.3, 0.0], [0.0, 0.0, 7.965]], "symbols": ["In", "As", "Ga", "P", "Ga", "As", "Ga", "As", "Ga", "P", "Ga", "As", "Ga", "P", "Ga", "As", "Ga", "As", "Ga", "As", "Ga", "As", "Ga", "As", "Ga", "P", "Ga", "P", "Ga", "As", "In", "As"], "positions_A": [[0.0, 0.0, 0.996], [0.0, 1.412, 2.987], [1.998, 2.825, 2.987], [1.998, 4.238, 0.996], [0.0, 0.0, 4.978], [0.0, 1.412, 6.97], [1.998, 2.825, 6.97], [1.998, 4.238, 4.978], [0.0, 5.65, 0.996], [0.0, 7.062, 2.987], [1.998, 8.475, 2.987], [1.998, 9.888, 0.996], [0.0, 5.65, 4.978], [0.0, 7.062, 6.97], [1.998, 8.475, 6.97], [1.998, 9.888, 4.978], [3.995, 0.0, 0.996], [3.995, 1.412, 2.987], [5.993, 2.825, 2.987], [5.993, 4.238, 0.996], [3.995, 0.0, 4.978], [3.995, 1.412, 6.97], [5.993, 2.825, 6.97], [5.993, 4.238, 4.978], [3.995, 5.65, 0.996], [3.995, 7.062, 2.987], [5.993, 8.475, 2.987], [5.993, 9.888, 0.996], [3.995, 5.65, 4.978], [3.995, 7.062, 6.97], [5.993, 8.475, 6.97], [5.993, 9.888, 4.978]]}, "structure_after_relaxing": {"cell_A": [[7.99, 0.0, 0.0], [0.0, 11.3, 0.0], [0.0, 0.0, 7.965]], "symbols": ["In", "As", "Ga", "P", "Ga", "As", "Ga", "As", "Ga", "P", "Ga", "As", "Ga", "P", "Ga", "As", "Ga", "As", "Ga", "As", "Ga", "As", "Ga", "As", "Ga", "P", "Ga", "P", "Ga", "As", "In", "As"], "positions_A": [[-0.029, -0.033, 1.015], [0.015, 1.522, 3.056], [2.006, 2.891, 2.947], [1.993, 4.257, 1.016], [0.024, 0.028, 4.954], [0.005, 1.499, 6.897], [2.015, 2.898, 7.007], [2.007, 4.271, 4.956], [0.061, 5.665, 1.014], [-0.001, 7.061, 2.975], [2.007, 8.377, 3.001], [2.077, 9.767, 0.999], [0.016, 5.707, 4.959], [0.092, 6.979, 6.98], [1.973, 8.401, 6.951], [1.99, 9.854, 4.971], [4.013, -0.043, 1.018], [3.979, 1.44, 2.972], [5.983, 2.863, 2.999], [6.001, 4.277, 1.003], [3.973, 0.014, 4.964], [3.993, 1.413, 6.99], [5.976, 2.87, 6.957], [5.99, 4.298, 4.971], [3.939, 5.626, 1.058], [3.992, 7.041, 2.986], [5.976, 8.406, 2.96], [5.897, 9.847, 1.102], [3.988, 5.672, 4.913], [3.91, 6.955, 6.969], [6.021, 8.439, 6.997], [6.0, 9.939, 4.88]]}}, "second_layer": {"material": "Ge", "cell": "four atoms", "unstrained_a_by_Vegards_law_A": 5.65, "mean_strain_in_plane_percent": 0.0, "strain_along_growth_axis_percent": -0.0, "mean_tensile_stress_in_plane_GPa": -0.1, "mean_bond_lengths_A": {"Ge–Ge": 2.447}, "band_gap_eV": {"HSE06": 0.812, "HSE06 with spin–orbit coupling": 0.716}, "HSE06_valleys_above_conduction_edge_eV": {"L": [-0.0, -0.0, 0.0, 0.0], "Γ": [0.09], "Δ": [0.24, 0.24, 0.24], "X": [0.44, 0.44, 0.44]}, "r2SCAN_splitting_of_top_two_valence_bands_eV": 0.0, "structure_before_relaxing": {"cell_A": [[3.995, 0.0, 0.0], [0.0, 5.65, 0.0], [0.0, 0.0, 3.995]], "symbols": ["Ge", "Ge", "Ge", "Ge"], "positions_A": [[0.0, 0.0, 0.999], [0.0, 1.412, 2.996], [1.998, 2.825, 2.996], [1.998, 4.238, 0.999]]}, "structure_after_relaxing": {"cell_A": [[3.995, 0.0, 0.0], [0.0, 5.65, 0.0], [0.0, 0.0, 3.995]], "symbols": ["Ge", "Ge", "Ge", "Ge"], "positions_A": [[0.0, 0.0, 0.999], [0.0, 1.412, 2.996], [1.998, 2.825, 2.996], [1.998, 4.238, 0.999]]}}, "superlattice_before_relaxing": {"cell_A": [[7.99, 0.0, 0.0], [0.0, 11.3, 0.0], [0.0, 0.0, 31.91]], "symbols": ["In", "As", "Ga", "P", "Ga", "As", "Ga", "As", "Ga", "P", "Ga", "As", "Ga", "P", "Ga", "As", "Ga", "As", "Ga", "As", "Ga", "As", "Ga", "As", "Ga", "P", "Ga", "P", "Ga", "As", "In", "As", "In", "As", "Ga", "P", "Ga", "As", "Ga", "As", "Ga", "P", "Ga", "As", "Ga", "P", "Ga", "As", "Ga", "As", "Ga", "As", "Ga", "As", "Ga", "As", "Ga", "P", "Ga", "P", "Ga", "As", "In", "As", "Ge", "Ge", "Ge", "Ge", "Ge", "Ge", "Ge", "Ge", "Ge", "Ge", "Ge", "Ge", "Ge", "Ge", "Ge", "Ge", "Ge", "Ge", "Ge", "Ge", "Ge", "Ge", "Ge", "Ge", "Ge", "Ge", "Ge", "Ge", "Ge", "Ge", "Ge", "Ge", "Ge", "Ge", "Ge", "Ge", "Ge", "Ge", "Ge", "Ge", "Ge", "Ge", "Ge", "Ge", "Ge", "Ge", "Ge", "Ge", "Ge", "Ge", "Ge", "Ge", "Ge", "Ge", "Ge", "Ge", "Ge", "Ge", "Ge", "Ge", "Ge", "Ge", "Ge", "Ge"], "positions_A": [[7.961, 11.267, 1.015], [0.015, 1.522, 3.056], [2.006, 2.891, 2.947], [1.993, 4.257, 1.016], [0.024, 0.028, 4.954], [0.005, 1.499, 6.897], [2.015, 2.898, 7.007], [2.007, 4.271, 4.956], [0.061, 5.665, 1.014], [7.989, 7.061, 2.975], [2.007, 8.377, 3.001], [2.077, 9.767, 0.999], [0.016, 5.707, 4.959], [0.092, 6.979, 6.98], [1.973, 8.401, 6.951], [1.99, 9.854, 4.971], [4.013, 11.257, 1.018], [3.979, 1.44, 2.972], [5.983, 2.863, 2.999], [6.001, 4.277, 1.003], [3.973, 0.014, 4.964], [3.993, 1.413, 6.99], [5.976, 2.87, 6.957], [5.99, 4.298, 4.971], [3.939, 5.626, 1.058], [3.992, 7.041, 2.986], [5.976, 8.406, 2.96], [5.897, 9.847, 1.102], [3.988, 5.672, 4.913], [3.91, 6.955, 6.969], [6.021, 8.439, 6.997], [6.0, 9.939, 4.88], [7.961, 11.267, 8.98], [0.015, 1.522, 11.021], [2.006, 2.891, 10.912], [1.993, 4.257, 8.981], [0.024, 0.028, 12.919], [0.005, 1.499, 14.862], [2.015, 2.898, 14.972], [2.007, 4.271, 12.921], [0.061, 5.665, 8.979], [7.989, 7.061, 10.939], [2.007, 8.377, 10.966], [2.077, 9.767, 8.963], [0.016, 5.707, 12.924], [0.092, 6.979, 14.945], [1.973, 8.401, 14.916], [1.99, 9.854, 12.936], [4.013, 11.257, 8.983], [3.979, 1.44, 10.937], [5.983, 2.863, 10.964], [6.001, 4.277, 8.968], [3.973, 0.014, 12.929], [3.993, 1.413, 14.955], [5.976, 2.87, 14.922], [5.99, 4.298, 12.936], [3.939, 5.626, 9.023], [3.992, 7.041, 10.951], [5.976, 8.406, 10.925], [5.897, 9.847, 9.067], [3.988, 5.672, 12.878], [3.91, 6.955, 14.934], [6.021, 8.439, 14.962], [6.0, 9.939, 12.845], [7.99, 0.0, 16.929], [7.99, 1.412, 18.926], [1.998, 2.825, 18.926], [1.998, 4.238, 16.929], [7.99, 0.0, 20.924], [7.99, 1.412, 22.921], [1.998, 2.825, 22.921], [1.998, 4.238, 20.924], [7.99, 0.0, 24.919], [7.99, 1.412, 26.916], [1.998, 2.825, 26.916], [1.998, 4.238, 24.919], [7.99, 0.0, 28.914], [7.99, 1.412, 30.912], [1.998, 2.825, 30.912], [1.998, 4.238, 28.914], [7.99, 5.65, 16.929], [7.99, 7.062, 18.926], [1.998, 8.475, 18.926], [1.998, 9.888, 16.929], [7.99, 5.65, 20.924], [7.99, 7.062, 22.921], [1.998, 8.475, 22.921], [1.998, 9.888, 20.924], [7.99, 5.65, 24.919], [7.99, 7.062, 26.916], [1.998, 8.475, 26.916], [1.998, 9.888, 24.919], [7.99, 5.65, 28.914], [7.99, 7.062, 30.912], [1.998, 8.475, 30.912], [1.998, 9.888, 28.914], [3.995, 0.0, 16.929], [3.995, 1.412, 18.926], [5.993, 2.825, 18.926], [5.993, 4.238, 16.929], [3.995, 0.0, 20.924], [3.995, 1.412, 22.921], [5.993, 2.825, 22.921], [5.993, 4.238, 20.924], [3.995, 0.0, 24.919], [3.995, 1.412, 26.916], [5.993, 2.825, 26.916], [5.993, 4.238, 24.919], [3.995, 0.0, 28.914], [3.995, 1.412, 30.912], [5.993, 2.825, 30.912], [5.993, 4.238, 28.914], [3.995, 5.65, 16.929], [3.995, 7.062, 18.926], [5.993, 8.475, 18.926], [5.993, 9.888, 16.929], [3.995, 5.65, 20.924], [3.995, 7.062, 22.921], [5.993, 8.475, 22.921], [5.993, 9.888, 20.924], [3.995, 5.65, 24.919], [3.995, 7.062, 26.916], [5.993, 8.475, 26.916], [5.993, 9.888, 24.919], [3.995, 5.65, 28.914], [3.995, 7.062, 30.912], [5.993, 8.475, 30.912], [5.993, 9.888, 28.914]]}, "superlattice_after_relaxing": {"cell_A": [[7.99, 0.0, 0.0], [0.0, 11.3, 0.0], [0.0, 0.0, 31.91]], "symbols": ["In", "As", "Ga", "P", "Ga", "As", "Ga", "As", "Ga", "P", "Ga", "As", "Ga", "P", "Ga", "As", "Ga", "As", "Ga", "As", "Ga", "As", "Ga", "As", "Ga", "P", "Ga", "P", "Ga", "As", "In", "As", "In", "As", "Ga", "P", "Ga", "As", "Ga", "As", "Ga", "P", "Ga", "As", "Ga", "P", "Ga", "As", "Ga", "As", "Ga", "As", "Ga", "As", "Ga", "As", "Ga", "P", "Ga", "P", "Ga", "As", "In", "As", "Ge", "Ge", "Ge", "Ge", "Ge", "Ge", "Ge", "Ge", "Ge", "Ge", "Ge", "Ge", "Ge", "Ge", "Ge", "Ge", "Ge", "Ge", "Ge", "Ge", "Ge", "Ge", "Ge", "Ge", "Ge", "Ge", "Ge", "Ge", "Ge", "Ge", "Ge", "Ge", "Ge", "Ge", "Ge", "Ge", "Ge", "Ge", "Ge", "Ge", "Ge", "Ge", "Ge", "Ge", "Ge", "Ge", "Ge", "Ge", "Ge", "Ge", "Ge", "Ge", "Ge", "Ge", "Ge", "Ge", "Ge", "Ge", "Ge", "Ge", "Ge", "Ge", "Ge", "Ge"], "positions_A": [[7.937, 11.204, 0.951], [0.015, 1.416, 3.04], [2.014, 2.789, 2.923], [2.0, 4.227, 1.029], [0.028, -0.055, 4.954], [0.004, 1.403, 6.908], [2.016, 2.798, 6.989], [2.006, 4.169, 4.939], [0.051, 5.629, 1.047], [7.992, 6.971, 3.022], [2.009, 8.278, 3.009], [2.085, 9.733, 1.039], [0.021, 5.613, 4.982], [0.093, 6.893, 6.983], [1.972, 8.316, 6.944], [1.992, 9.77, 4.966], [4.048, 11.198, 0.984], [3.99, 1.336, 2.976], [5.985, 2.759, 3.003], [5.993, 4.231, 1.039], [3.974, -0.074, 4.967], [3.997, 1.321, 6.988], [5.978, 2.776, 6.949], [5.994, 4.207, 4.966], [3.945, 5.628, 1.027], [3.994, 6.951, 3.01], [5.979, 8.302, 2.921], [5.901, 9.708, 1.009], [3.986, 5.573, 4.922], [3.91, 6.869, 6.967], [6.022, 8.356, 6.948], [6.003, 9.86, 4.827], [7.96, 11.184, 9.006], [0.011, 1.44, 11.059], [2.006, 2.804, 10.881], [1.991, 4.163, 8.951], [0.015, -0.093, 12.938], [-0.002, 1.362, 14.918], [1.997, 2.804, 14.925], [1.999, 4.18, 12.883], [0.06, 5.57, 8.964], [7.988, 6.969, 10.913], [2.007, 8.276, 10.94], [2.077, 9.683, 8.954], [0.015, 5.616, 12.891], [0.088, 6.938, 14.883], [1.941, 8.412, 14.963], [1.987, 9.751, 12.905], [4.018, 11.166, 8.976], [3.978, 1.353, 10.927], [5.979, 2.782, 10.951], [6.001, 4.186, 8.952], [3.973, -0.102, 12.898], [3.995, 1.364, 14.88], [5.992, 2.805, 14.938], [5.994, 4.207, 12.927], [3.938, 5.53, 9.012], [3.99, 6.938, 10.942], [5.973, 8.304, 10.877], [5.899, 9.755, 9.028], [3.984, 5.584, 12.886], [3.909, 6.968, 14.902], [6.045, 8.439, 14.968], [5.995, 9.832, 12.785], [8.011, 0.071, 16.999], [8.0, 1.53, 18.951], [1.995, 2.937, 18.96], [1.993, 4.242, 16.902], [7.989, 0.087, 20.926], [7.991, 1.508, 22.915], [1.998, 2.924, 22.944], [2.0, 4.345, 20.95], [7.992, 0.092, 24.903], [7.991, 1.496, 26.891], [1.995, 2.911, 26.952], [1.998, 4.33, 24.952], [7.995, 0.114, 28.895], [7.991, 1.53, 30.872], [2.021, 2.91, 30.957], [2.006, 4.336, 28.952], [8.008, 5.685, 16.893], [7.991, 7.158, 18.883], [1.998, 8.572, 18.933], [1.982, 9.913, 16.895], [7.986, 5.746, 20.901], [7.989, 7.154, 22.916], [1.999, 8.565, 22.934], [1.999, 9.976, 20.936], [7.99, 5.745, 24.925], [7.99, 7.152, 26.935], [1.994, 8.574, 26.936], [1.996, 9.978, 24.93], [7.987, 5.742, 28.941], [7.992, 7.086, 30.986], [2.013, 8.471, 30.867], [1.998, 9.99, 28.938], [3.97, 0.05, 16.959], [3.985, 1.523, 18.921], [5.995, 2.931, 18.928], [5.999, 4.272, 16.882], [3.997, 0.092, 20.918], [3.995, 1.506, 22.921], [5.993, 2.92, 22.932], [5.99, 4.33, 20.932], [3.994, 0.092, 24.923], [3.995, 1.501, 26.921], [5.995, 2.91, 26.927], [5.992, 4.33, 24.933], [3.991, 0.111, 28.933], [4.001, 1.439, 30.987], [5.974, 2.892, 30.89], [5.983, 4.337, 28.916], [3.981, 5.652, 16.957], [3.994, 7.155, 18.907], [5.992, 8.574, 18.968], [6.001, 10.004, 17.005], [3.999, 5.75, 20.918], [3.997, 7.155, 22.924], [5.992, 8.567, 22.964], [5.992, 9.971, 20.968], [3.995, 5.746, 24.925], [3.996, 7.168, 26.917], [5.997, 8.577, 26.963], [5.995, 9.981, 24.956], [3.997, 5.744, 28.897], [3.988, 7.05, 30.945], [5.97, 8.482, 30.919], [5.992, 9.993, 28.97]]}, "run_times": ["r²SCAN+rVV10 relaxation of a strained layer in VASP, 2 runs (4 to 32 atoms): 65 to 1,377 s each on 16 vCPUs (Intel Xeon).", "r²SCAN and HSE06 levels of a strained layer in VASP, 2 runs (4 to 32 atoms): 246 to 1,759 s each on 16 vCPUs (AMD EPYC, Intel Xeon).", "r²SCAN levels of a strained layer, without and with spin–orbit coupling, in VASP, 2 runs (4 to 32 atoms): 62 to 829 s each on 16 vCPUs (AMD EPYC, Intel Xeon).", "r²SCAN relaxation of the superlattice in VASP (128 atoms): 2,391 s on 60 vCPUs (AMD EPYC)."]}